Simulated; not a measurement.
{"material": "amorphous SiO₂/largely crystalline HfO₂ with an oxide layer of 75% Al and 25% Sn", "family": "dipole layers between amorphous silica and largely crystalline hafnia", "design": {"dopant": "Sn", "codopant": "Al", "share": 75}, "added_cations_1e14_per_cm2": {"Al": 5.44, "Sn": 1.81}, "method": "Learned potentials made this structure. NEP89 quenched the two films, and PET-MAD relaxed them, and then, with every mass set to 25 u, melted the middle of the stack at 5000 K, held it at 3200 K for 4.5 ps, cooled it to 1400 K in 9 ps and then to 100 K, and relaxed it. r²SCAN at 500 eV (PAW, Γ point, dipole correction) then relaxed it for up to 12 steps, towards 0.12 eV/Å. Atoms tagged 0 stayed where the potentials put them, and those tagged 2 moved as one body. The undoped stacks' and crystalline oxides' values were calculated beforehand in the DFT code, with the same PAW files. A threshold shift is the vacuum step of a blank, which is the same stack with a layer of HfO₂, less this stack's.", "check_against_measurements": "This method missed its check: for six elements, differences between mean shifts were 0.32 V off, where 0.25 was allowed and predicting no change gives 0.44. That supports a large change's direction, and not its size. The other quantities are unchecked. Measured with Al alone, in other stacks: +40 mV for each 10¹⁴/cm² (Suarez-Segovia et al., IEEE Electron Device Letters), and +0.12 V for 0.56 nm of its oxide (Zheng et al., IEEE Transactions on Electron Devices, 2022). No measured shift was compared for Sn.", "limits": "There is no silicon channel, gate metal or fixed charge, and the layer was put at the interface by hand. The potentials have no explicit long-range electrostatics. PET-MAD's energies favour large dipoles more than r²SCAN's do, so it probably exaggerates differences between layers. The slab's free faces can set its gap. The melt's height is fixed by an assumed volume for each oxide, which the added thickness mostly repeats.", "note": "This is one small glass. Its step scatters from glass to glass by 0.6 to 1.2 V, depending on the layer, so only the mean of many is a prediction. A state's shares are as the DFT code divides it among the atoms, and another division would give other shares.", "zero_of_the_shifts": "The blank only adds HfO₂ to HfO₂, which should shift nothing, yet its vacuum step lies 0.26 ± 0.05 V from that of the stack with no layer, for an unknown cause. So the zero of these shifts is unsure by about that much, and those from the blank were mostly more negative than the measured ones. This layer's mean shift is negative from the blank and positive from the stack with no layer, so the calculation doesn't show which way it moves a threshold.", "threshold_shift_of_all_cells_V": {"mean": -0.05, "standard_error": 0.076, "cells": 117, "mean_from_the_stack_with_no_layer": 0.253}, "left_out_of_the_mean_because": "the gap was under 0.2 eV", "r2SCAN": {"vacuum_step_hafnia_less_silica_eV": -1.774, "slab_gap_eV": 0.008, "highest_filled_state_shares": {"Si": 0.03, "O": 0.93, "Hf": 0.0, "Sn": 0.04, "Al": 0.0}, "lowest_empty_state_shares": {"Si": 0.0, "O": 0.53, "Hf": 0.02, "Sn": 0.43, "Al": 0.01}, "threshold_shift_V": 0.382, "largest_force_left_eV_per_angstrom": 0.081, "dopants": {"Al": {"effective_coordination_number": 4.02, "oxygen_bond_angstrom": 1.776, "share_of_its_oxygens_on_Si": 0.25, "share_of_its_oxygens_on_Hf": 0.65}, "Sn": {"effective_coordination_number": 4.9, "oxygen_bond_angstrom": 2.088, "share_of_its_oxygens_on_Si": 0.0, "share_of_its_oxygens_on_Hf": 0.89}}, "Si_O_Si_bridges": 46, "oxygens_on_one_Si": 5, "O_O_bonds": 0}, "structure_from_the_learned_potentials": {"cell_angstrom": [10.5, 10.5, 29.0], "elements": "Si O O O O O O O O O Si Si O Si O O O O O Si O O Si Si Si O O Si O O O O O Si Si Si Si O O O Si O Si O O Si O Si O O O O O O O Si Si O O Si O Si Si O O Si O O O O O Si Hf Hf O Hf Hf O O O Hf O Hf O O O O O O O O O O O Hf Hf O O O O O O O O O O O Hf O O O Hf O Hf Hf O Hf O O Hf O Hf Hf O O Hf O O Hf O O Hf Hf O Hf O O O Hf O Hf O O Hf Sn O O O O O Al Al Al Sn O Al O O Al O O O O O Al", "tags": "010010000000111110100001100110100011110101010110101010110010011000011110111212122212222222211122112221121221121212111212122211122111212111121221111111111111111111111", "positions_angstrom": [[1.001, 0.464, 6.438], [0.598, 8.926, 10.175], [0.733, 9.462, 5.811], [10.414, 1.648, 6.096], [3.632, 6.952, 11.054], [9.079, 9.995, 8.775], [3.467, 5.588, 7.65], [7.79, 6.24, 5.45], [2.524, 7.428, 5.825], [0.857, 7.606, 7.763], [3.625, 1.691, 6.902], [9.263, 5.832, 6.032], [8.994, 1.408, 12.361], [4.051, 8.478, 11.398], [6.439, 2.458, 12.534], [8.435, 4.065, 12.543], [7.462, 6.513, 11.889], [1.061, 4.887, 7.999], [0.715, 0.056, 12.805], [0.24, 6.236, 8.393], [2.949, 3.075, 7.388], [9.174, 3.035, 8.129], [0.988, 7.881, 6.16], [8.572, 5.406, 11.424], [2.681, 5.643, 10.913], [4.939, 6.402, 5.502], [7.831, 2.153, 6.072], [0.088, 1.272, 11.955], [9.77, 6.918, 9.649], [4.55, 7.909, 7.582], [4.892, 1.408, 10.597], [6.599, 3.22, 8.129], [0.977, 0.293, 8.044], [2.572, 4.368, 8.262], [7.928, 2.517, 11.949], [0.107, 10.211, 9.338], [0.26, 7.347, 10.909], [7.522, 8.962, 10.626], [10.41, 6.859, 5.44], [5.499, 8.279, 12.145], [3.802, 6.824, 6.617], [7.816, 2.358, 10.344], [9.294, 2.764, 6.506], [8.13, 4.758, 9.983], [5.089, 1.95, 6.234], [6.643, 7.696, 11.163], [2.997, 4.41, 9.834], [7.906, 3.385, 9.107], [3.767, 2.639, 12.602], [3.947, 0.714, 8.135], [5.11, 0.43, 13.132], [9.305, 6.053, 7.657], [0.132, 0.961, 10.364], [6.349, 5.993, 7.612], [1.436, 6.38, 10.159], [4.984, 1.744, 12.187], [7.565, 9.588, 9.106], [6.233, 4.165, 5.675], [0.718, 7.918, 12.404], [6.339, 5.727, 6.005], [6.504, 0.295, 8.88], [4.91, 0.323, 9.405], [1.501, 9.165, 13.062], [2.498, 0.951, 5.99], [7.126, 8.416, 8.087], [6.422, 2.822, 6.542], [9.533, 4.225, 5.78], [9.985, 6.004, 11.821], [5.9, 7.034, 9.879], [2.411, 5.009, 12.336], [4.369, 9.419, 10.063], [5.906, 7.376, 8.317], [3.247, 6.119, 17.278], [8.706, 3.195, 19.458], [0.833, 2.649, 12.22], [8.817, 7.026, 23.131], [5.176, 8.056, 19.419], [1.814, 8.281, 21.547], [3.585, 9.315, 19.924], [1.817, 0.306, 21.742], [3.566, 9.693, 22.03], [5.316, 8.281, 21.549], [7.158, 5.721, 17.545], [0.069, 5.877, 23.555], [3.566, 3.07, 23.502], [8.816, 5.554, 21.745], [0.066, 8.316, 23.504], [5.315, 3.03, 21.545], [7.062, 3.069, 23.501], [7.066, 8.319, 23.506], [3.568, 0.63, 23.555], [0.057, 9.51, 19.822], [3.609, 2.386, 18.262], [8.867, 9.565, 17.76], [3.567, 4.442, 22.03], [0.066, 9.691, 22.033], [3.767, 7.918, 16.174], [8.939, 7.001, 17.254], [0.067, 3.068, 23.5], [7.065, 0.629, 23.56], [1.817, 3.031, 21.546], [7.157, 9.469, 19.915], [0.021, 3.983, 19.952], [3.567, 5.879, 23.558], [6.823, 6.904, 15.932], [8.816, 8.281, 21.549], [5.318, 0.305, 21.741], [1.9, 3.232, 19.382], [7.384, 4.288, 15.492], [5.315, 5.556, 21.742], [1.483, 7.094, 17.168], [7.066, 9.692, 22.035], [3.612, 4.212, 19.99], [1.818, 7.026, 23.129], [5.272, 3.143, 19.353], [8.864, 4.56, 18.013], [7.198, 0.218, 18.203], [8.815, 0.305, 21.746], [6.361, 9.237, 15.339], [5.317, 1.776, 23.129], [1.604, 9.014, 14.658], [8.816, 1.777, 23.13], [5.316, 7.026, 23.131], [7.065, 5.88, 23.555], [0.065, 6.951, 19.331], [3.181, 2.598, 16.244], [7.01, 4.247, 19.953], [0.067, 0.629, 23.556], [1.818, 1.778, 23.129], [5.238, 6.629, 17.762], [1.084, 1.454, 19.466], [1.756, 8.252, 19.271], [7.065, 4.442, 22.03], [8.953, 1.538, 18.382], [0.067, 4.442, 22.03], [4.955, 2.45, 15.298], [7.192, 6.965, 19.227], [3.316, 6.942, 19.207], [8.87, 8.124, 19.28], [1.819, 5.556, 21.739], [0.215, 0.469, 18.108], [3.562, 8.32, 23.501], [8.816, 3.031, 21.547], [5.336, 0.41, 15.05], [8.387, 8.19, 15.385], [9.42, 2.44, 14.762], [6.054, 3.893, 17.634], [10.248, 4.698, 15.606], [1.942, 3.075, 14.664], [1.637, 4.599, 17.901], [8.824, 4.037, 14.577], [5.524, 8.042, 16.425], [2.245, 3.377, 12.904], [0.005, 5.726, 17.478], [6.765, 1.268, 16.463], [2.552, 9.245, 16.069], [5.686, 9.228, 17.831], [3.67, 4.513, 16.278], [0.387, 2.934, 15.485], [1.689, 9.58, 17.635], [3.538, 0.276, 15.86], [1.046, 1.925, 16.802], [6.574, 1.658, 19.409], [2.987, 9.203, 12.357], [6.398, 3.014, 16.134]]}, "structure_after_r2SCAN": {"cell_angstrom": [10.5, 10.5, 29.0], "elements": "Si O O O O O O O O O Si Si O Si O O O O O Si O O Si Si Si O O Si O O O O O Si Si Si Si O O O Si O Si O O Si O Si O O O O O O O Si Si O O Si O Si Si O O Si O O O O O Si Hf Hf O Hf Hf O O O Hf O Hf O O O O O O O O O O O Hf Hf O O O O O O O O O O O Hf O O O Hf O Hf Hf O Hf O O Hf O Hf Hf O O Hf O O Hf O O Hf Hf O Hf O O O Hf O Hf O O Hf Sn O O O O O Al Al Al Sn O Al O O Al O O O O O Al", "tags": "010010000000111110100001100110100011110101010110101010110010011000011110111212122212222222211122112221121221121212111212122211122111212111121221111111111111111111111", "positions_angstrom": [[1.001, 0.464, 6.438], [0.589, 8.936, 10.119], [0.733, 9.462, 5.811], [10.414, 1.648, 6.096], [3.485, 7.052, 10.906], [9.079, 9.995, 8.775], [3.467, 5.588, 7.65], [7.79, 6.24, 5.45], [2.524, 7.428, 5.825], [0.857, 7.606, 7.763], [3.625, 1.691, 6.902], [9.263, 5.832, 6.032], [8.974, 1.398, 12.351], [3.996, 8.52, 11.361], [6.428, 2.494, 12.506], [8.446, 4.076, 12.513], [7.394, 6.511, 11.904], [1.061, 4.887, 7.999], [0.738, 0.154, 12.774], [0.24, 6.236, 8.393], [2.949, 3.075, 7.388], [9.174, 3.035, 8.129], [0.988, 7.881, 6.16], [8.473, 5.404, 11.411], [2.596, 5.706, 10.838], [4.939, 6.402, 5.502], [7.831, 2.153, 6.072], [0.065, 1.335, 11.914], [9.644, 7.119, 9.625], [4.55, 7.909, 7.582], [4.914, 1.546, 10.486], [6.599, 3.22, 8.129], [0.977, 0.293, 8.044], [2.572, 4.368, 8.262], [7.918, 2.518, 11.93], [0.09, 10.252, 9.3], [0.19, 7.422, 10.877], [7.477, 8.968, 10.64], [10.41, 6.859, 5.44], [5.408, 8.231, 12.146], [3.802, 6.824, 6.617], [7.842, 2.358, 10.336], [9.294, 2.764, 6.506], [8.097, 4.783, 9.959], [5.089, 1.95, 6.234], [6.583, 7.705, 11.166], [2.955, 4.442, 9.841], [7.906, 3.385, 9.107], [3.746, 2.749, 12.458], [3.947, 0.714, 8.135], [5.043, 0.459, 12.94], [9.305, 6.053, 7.657], [0.126, 0.971, 10.345], [6.349, 5.993, 7.612], [1.282, 6.379, 10.068], [4.961, 1.832, 12.075], [7.565, 9.588, 9.106], [6.233, 4.165, 5.675], [0.571, 8.004, 12.367], [6.339, 5.727, 6.005], [6.504, 0.295, 8.88], [4.923, 0.373, 9.383], [1.433, 9.22, 13.016], [2.498, 0.951, 5.99], [7.126, 8.416, 8.087], [6.422, 2.822, 6.542], [9.533, 4.225, 5.78], [9.905, 6.049, 11.663], [5.857, 7.041, 9.884], [2.305, 5.124, 12.281], [4.368, 9.505, 10.1], [5.906, 7.376, 8.317], [3.308, 6.099, 16.982], [8.784, 3.142, 19.212], [0.769, 2.744, 12.106], [8.887, 6.974, 22.862], [5.202, 8.002, 19.165], [1.883, 8.229, 21.278], [3.652, 9.263, 19.638], [1.886, 0.254, 21.473], [3.636, 9.641, 21.762], [5.386, 8.229, 21.28], [7.202, 5.647, 17.285], [0.139, 5.825, 23.286], [3.636, 3.018, 23.233], [8.886, 5.502, 21.476], [0.136, 8.264, 23.235], [5.384, 2.978, 21.277], [7.132, 3.017, 23.232], [7.135, 8.267, 23.238], [3.637, 0.578, 23.286], [0.07, 9.457, 19.514], [3.658, 2.366, 17.998], [8.829, 9.454, 17.334], [3.636, 4.39, 21.762], [0.136, 9.639, 21.764], [3.822, 7.938, 15.879], [9.04, 6.942, 16.997], [0.137, 3.016, 23.231], [7.135, 0.577, 23.291], [1.886, 2.979, 21.277], [7.286, 9.435, 19.624], [0.094, 3.952, 19.649], [3.637, 5.827, 23.289], [6.931, 6.965, 15.708], [8.885, 8.229, 21.28], [5.388, 0.253, 21.472], [1.974, 3.188, 19.133], [7.394, 4.343, 15.311], [5.385, 5.504, 21.473], [1.538, 7.07, 16.971], [7.136, 9.64, 21.766], [3.669, 4.195, 19.713], [1.888, 6.974, 22.86], [5.315, 3.111, 19.121], [8.921, 4.518, 17.759], [7.206, 0.214, 17.963], [8.885, 0.253, 21.477], [6.524, 9.289, 15.137], [5.387, 1.724, 22.86], [1.484, 9.031, 14.606], [8.886, 1.725, 22.862], [5.386, 6.974, 22.862], [7.134, 5.828, 23.286], [0.105, 6.882, 19.108], [3.227, 2.628, 16.011], [7.088, 4.178, 19.674], [0.137, 0.577, 23.287], [1.887, 1.726, 22.86], [5.296, 6.605, 17.446], [1.168, 1.402, 19.261], [1.823, 8.193, 19.037], [7.135, 4.39, 21.762], [8.992, 1.408, 18.216], [0.137, 4.39, 21.761], [4.997, 2.434, 15.048], [7.256, 6.909, 18.949], [3.395, 6.892, 18.929], [8.913, 8.057, 19.098], [1.889, 5.504, 21.47], [0.315, 0.451, 17.908], [3.632, 8.268, 23.232], [8.885, 2.979, 21.278], [5.37, 0.424, 14.844], [8.421, 8.356, 15.566], [9.398, 2.446, 14.688], [6.084, 3.869, 17.397], [10.3, 4.707, 15.407], [1.93, 3.078, 14.494], [1.753, 4.549, 17.604], [8.861, 4.061, 14.458], [5.567, 8.039, 16.173], [2.212, 3.455, 12.764], [0.095, 5.664, 17.298], [6.808, 1.284, 16.231], [2.605, 9.258, 15.891], [5.726, 9.196, 17.574], [3.783, 4.521, 15.978], [0.401, 2.93, 15.34], [1.775, 9.565, 17.446], [3.578, 0.264, 15.634], [1.089, 1.927, 16.632], [6.536, 1.579, 19.155], [2.916, 9.195, 12.344], [6.427, 3.015, 15.896]]}, "run_times": ["melt and quench of 2 cells with the learned potential PET-MAD, 64 runs (165 atoms): 2,051 to 6,573 s each on 4 vCPUs (AMD EPYC, Intel Xeon).", "r²SCAN relaxation, 127 runs (165 atoms): 98 to 1,062 s each on 16 vCPUs (AMD EPYC, Intel Xeon).", "HSE06 single point, 3 runs (165 atoms): 389 to 684 s each on 16 vCPUs (AMD EPYC)."]}